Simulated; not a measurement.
{"formula": "K3YPu2Te6", "space_group": "C2/m", "property": "electric field gradients and quadrupole couplings", "method": {"name": "r²SCAN+rVV10", "program": "dft", "known_error": "In our tests on 74 crystals, none a known magnet or with a U, 83 quadrupole couplings lay typically 10% from the measured ones, but small ones can be far off, and in four salts with nearly degenerate d orbitals Fe's Mössbauer splittings were mostly 1.6 to 3 times too large."}, "notes": ["The gradients are for atoms at rest. Vzz is the tensor's principal value of largest size. A coupling is the size of eQVzz/h, for the isotope's tabulated quadrupole moment Q (Stone, IAEA, INDC(NDS)-0833, 2021). A site's number counts its element's sites in the structure's order.", "Spin–orbit coupling is left out, which can move the gradients at and beside Pu and Te. In our tests it moved some heavy elements' by next to nothing, and Bi's in Bi₂Se₃ by over half.", "The remaining notes are on the crystal's structure and ground state.", "A partly filled 5f shell has several states in r²SCAN, and a calculation can end in one that is up to 0.1 eV per atom above the lowest, with another gap and another ranking of the magnetic orders.", "Spin–orbit coupling, which is left out, splits the 5f bands of plutonium, and may change the band gap markedly.", "With moments on an open 5f shell, the gap in r²SCAN+rVV10 was typically one to two thirds of HSE06's in our tests, both without spin–orbit coupling, which may narrow them.", "r²SCAN+rVV10 can choose the wrong magnetic order, or give one to a crystal that really has none."], "caution": "The crystal's structure or ground state is in some doubt; see the notes after the results.", "structure": {"cell": {"a": 7.874, "b": 13.635, "c": 8.472, "beta": 108.01}, "sites": [["K", "2a", 0, 0, 0], ["K", "4g", 0, 0.3317, 0], ["Y", "2d", 0, 0.5, 0.5], ["Pu", "4h", 0, 0.1664, 0.5], ["Te", "4i", 0.2432, 0, 0.7139], ["Te", "8j", 0.2353, 0.3358, 0.7134]], "relaxed_in": "r²SCAN+rVV10", "starting_structure": "a calculated one from the Alexandria database"}, "values": {"sites": {"K1": {"Vzz_1e21_V_per_m2": -0.83, "asymmetry": 0.26, "isotope": "39K", "quadrupole_coupling_size_MHz": 1.21, "highest_NQR_line_MHz": 0.609}, "K2": {"Vzz_1e21_V_per_m2": -0.79, "asymmetry": 0.05, "isotope": "39K", "quadrupole_coupling_size_MHz": 1.15, "highest_NQR_line_MHz": 0.575}, "Y": {"Vzz_1e21_V_per_m2": 0.29, "asymmetry": 0.04}, "Pu": {"Vzz_1e21_V_per_m2": null}, "Te1": {"Vzz_1e21_V_per_m2": 3.32, "asymmetry": 0.66}, "Te2": {"Vzz_1e21_V_per_m2": -2.92, "asymmetry": 0.58}}}, "ground_state": {"method": "r²SCAN+rVV10", "program": "dft", "energy_above_hull_meV_per_atom": 0, "magnetic_order": "antiferromagnetic"}, "notes_on_the_results": {"notes": ["In 10²¹ V/m², Vzz comes out as +6.14 (asymmetry 0.76) at Pu. That isn't given as a value, since the f shell may be partly filled, and this calculation can't be relied on for which of its orbitals are filled.", "The gradients are those of the magnetic state, whose order, uneven filling of the orbitals or slight distortion can give a site a gradient or an asymmetry that the structure's symmetry forbids. Where it makes a site's atoms differ, the largest is given. Vzz runs from −0.83 to −0.78 at K1, from +1.91 to +3.32 at Te1 and from −2.92 to +1.65 at Te2. An NQR line leaves out the hyperfine field of that order, which would split it.", "The remaining notes are on the crystal's structure and ground state.", "The ground state's moments on plutonium are the spins alone, without the orbital moments that spin–orbit coupling brings. The real moments on plutonium, and their order, may be quite different, or they may vanish."]}, "run_times": {"this_property": ["r²SCAN+rVV10 single point with electric field gradients (48 atoms, 36 k-points, spin-polarised): 13 min on 16 vCPUs (Intel Xeon)."]}}